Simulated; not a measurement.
{"formula": "BeCdSn2As4", "space_group": "I-4", "property": "point defect", "of": {"defect": "C on As's site"}, "method": {"name": "DD-RSH-CAM supercell at one k-point, with the atoms held where r²SCAN+rVV10 left them after a search in PBEsol, and corrected for its size", "program": "VASP 6.6.1, with our DFT code for the band gap and the permittivities, and pydefect 0.10.1 for the correction", "known_error": "Four deep acceptors' levels were 0.4 to 1.2 eV deeper than measured."}, "notes": ["Those differ slightly, which adds to the error of any difference between the runs, and can by itself fail a check.", "Charges from +1 to −1 were calculated, in a supercell of 48 atoms whose images lie 10.9 Å apart. There, at one mean-value k-point, away from Γ, VASP relaxed eight defect structures with PBEsol, and then, with r²SCAN+rVV10, the best at each charge that the defect held. A relaxation stops, often at its first step in the second functional, once it is predicted to gain under 4 meV more in the first or 8 meV in the second, and that gain is counted. One that runs out of steps may have up to 50 meV left. The size correction (after Kumagai and Oba) uses a static permittivity of 13.9 to 14.1 by axis, from our DFT code's perturbation theory with r²SCAN. That functional gives this crystal a direct gap of only 0.51 eV, so the permittivity is a rough one, from a coarse k-mesh that avoids the points of high symmetry.", "Only the nearest neighbours are listed, so longer bonds may be left out.", "A shallow level's depth isn't the hybrid's own, since the model takes its mass and permittivity from the study in r²SCAN.", "The remaining notes are on the crystal's structure and ground state.", "With spin–orbit coupling a gap in r²SCAN+rVV10 is usually too narrow, so it needn't be nearer the real one than the gap without."], "caution": "Some of these results are doubtful; see the notes after them.", "values": {"host_band_gap_eV": 0.86, "stable_charges": [0, -1], "transition_levels": [{"charges": "0/-1", "above_valence_band_eV": 0.02, "below_conduction_band_eV": 0.84, "kind": "shallow acceptor"}]}, "structure": {"cell": {"a": 5.817, "c": 11.733}, "sites": [["Be", "2a", 0, 0, 0], ["Cd", "2c", 0, 0.5, 0.25], ["Sn", "2b", 0, 0, 0.5], ["Sn", "2d", 0, 0.5, 0.75], ["As", "8g", 0.2238, 0.2248, 0.8854]], "relaxed_in": "r²SCAN+rVV10", "starting_structure": "a calculated one from the Open Quantum Materials Database"}, "ground_state": {"method": "r²SCAN+rVV10", "program": "our DFT code", "energy_above_hull_meV_per_atom": 22, "magnetic_order": "none"}, "notes_on_the_results": {"notes": ["VASP then ran DD-RSH-CAM on two of the defect's structures and on the perfect cell, with the atoms held. Those are the states that were stable in r²SCAN or might become so, and the hybrid hasn't tested any other charge. The valence-band top is the perfect cell's highest level, moved by r²SCAN's step from its k-point to the true top, and the gap of 0.9 eV is DD-RSH-CAM's by our DFT code. These values leave out spin–orbit coupling, which narrows the ground state's gap by 0.10 eV. DD-RSH-CAM's share of exact exchange falls from 100% at short range to 8% at long range, which is the inverse of the crystal's electronic permittivity, and is half way between at 0.4 Å.", "As the Fermi level rises through the gap, the defect's charge goes from 0 to −1. (0/−1) is shallow: no deeper state of its hole was found, and a hydrogen-like model with a calculated band mass of 0.32 free-electron masses binds it by roughly 0.022 eV. No positive state was found to be stable in the gap.", "Counting from the valence-band top, the study from r²SCAN+rVV10's energies, in HSE06's gap of 0.8 eV, has (0/−1) shallow, about 0.022 eV from the valence-band top by a hydrogen-like model.", "At a charge of −1, it has 1 Be at 1.80 Å, 2 Sn at 2.19 Å and 1 Cd at 2.27 Å, where As had 1 Be at 2.28 Å, 2 Sn at 2.60 to 2.64 Å and 1 Cd at 2.61 Å.", "In DD-RSH-CAM some of the charge is in a band at a charge of 0, so that state is left out.", "These further numbers aren't settled. A state at a charge of 0 isn't counted, since some of the charge is in a band. If it is counted, then by DD-RSH-CAM's own states, at 0 and −1, (0/−1) lies 0.08 eV inside the valence band. The energy of so spread a hole depends on the cell. At its one k-point, the perfect crystal's highest filled level lies 0.40 eV below the valence-band top, and the hole gains up to 0.14 eV by exchange with itself.", "The remaining notes are on the crystal's structure and ground state.", "In r²SCAN+rVV10, a gap as narrow as this crystal's is often half the real one, or less."]}, "run_times": {"this_property": ["Our DFT code, r²SCAN DFPT permittivity and Born charges with their ground state (8 atoms, 200 k-points, further k-points of its own for the field's response): 1.8 min on 16 vCPUs (AMD EPYC).", "Our DFT code, RPA@r²SCAN dielectric matrix at one q-point with its ground state (8 atoms, 4 k-points, 828 empty bands, 150 eV screening cutoff): 13 s on 16 vCPUs (AMD EPYC).", "Our DFT code, DD-RSH-CAM single point (8 atoms, 75 k-points): 44 s on 16 vCPUs (AMD EPYC).", "Our DFT code, DD-RSH-CAM's screened stand-in single point with band energies (8 atoms, 75 k-points, bands at 1 k-point): 43 s on 16 vCPUs (AMD EPYC).", "Our DFT code, r²SCAN single point, 2 runs (8 atoms): 9 s (4×4×4 k-mesh) and 15 s (200 k-points) on 4 vCPUs (AMD EPYC).", "Our DFT code, r²SCAN single point with band energies, 2 runs (8 atoms, 128 k-points): 10 s (bands at 3 k-points) and 24 s (bands at 97 k-points) on 4 vCPUs (AMD EPYC).", "Our DFT code, HSE06 single point with band energies (8 atoms, 75 k-points, bands at 1 k-point): 44 s on 16 vCPUs (AMD EPYC).", "Our DFT code, r²SCAN single point with band energies (8 atoms, 5×5×5 k-mesh, bands at 4 k-points): 15 s on 4 vCPUs (AMD EPYC).", "Our DFT code, r²SCAN DFPT permittivity and Born charges with their ground state (8 atoms, 4×4×4 k-mesh): 3.2 min on 16 vCPUs (AMD EPYC).", "Our DFT code, r²SCAN DFPT Γ-point phonons with their ground state (8 atoms, 4×4×4 k-mesh): 11 min on 16 vCPUs (AMD EPYC).", "pydefect, finite-size charge corrections, 8 runs: 2 to 3 s each on 4 vCPUs (AMD EPYC), summing to 17 s.", "Its runs, timed or not, include those on the perfect crystal, and the semilocal search for the defect's structures."]}}